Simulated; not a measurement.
{"formula": "MoFe5", "space_group": "F-43m", "property": "magnetocrystalline anisotropy and orbital moments", "method": {"name": "r²SCAN with spin–orbit coupling, by second variation with a local stand-in for r²SCAN's exchange–correlation kernel in the spins' response", "program": "dft", "known_error": "We haven't tested its orbital moments against measurements."}, "notes": ["Orbital moments are means over a site's atoms, within atomic spheres, in second variation, and positive where parallel to the atom's spin.", "The finest k-mesh has 512 points, with 53 empty bands and a smearing of 0.1 eV.", "An element's sites are numbered as they come in the structure.", "The remaining notes are on the crystal's structure and ground state.", "r²SCAN puts the magnetic metals Cr, Fe and Co too low in energy beside many of their compounds, so one that has been made can seem unstable, most of all where that element is among its competing phases.", "r²SCAN can give a metal moments that are too large, or that the real one lacks, and can choose the wrong order."], "structure": {"cell": {"a": 6.693}, "sites": [["Mo", "4a", 0, 0, 0], ["Fe", "4c", 0.25, 0.25, 0.25], ["Fe", "16e", 0.6249, 0.6249, 0.6249]], "relaxed_in": "r²SCAN", "starting_structure": "a calculated one from the Alexandria database"}, "values": {"anisotropy_constant_MJ_per_m3": null, "spin_magnetisation_T": 1.78, "orbital_moments_μB": {"spins along a": {"Mo": -0.02, "Fe1": 0.083, "Fe2": 0.05}}}, "ground_state": {"method": "r²SCAN", "program": "dft", "energy_above_hull_meV_per_atom": 173, "magnetic_order": "ferrimagnetic"}, "notes_on_the_results": {"notes": ["Spin–orbit coupling is added to the collinear state by second variation. In r²SCAN the spin moments within atomic spheres are Mo −0.95, Fe1 3.12, Fe2 2.51 μB.", "The crystal and its order are cubic, so to second order in the coupling no direction is favoured. The fourth-order constant that is left isn't calculated. In a metal it is usually some hundredths of a MJ/m³, but can be much more where an atom has a large orbital moment."]}, "run_times": {"this_property": ["r²SCAN single point with force-theorem magnetic anisotropy (6 atoms, 8×8×8 k-mesh, spin-polarised): 41 s on 4 vCPUs (AMD EPYC)."]}}